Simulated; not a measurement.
{"formula": "AuGeTe2", "space_group": "Pmm2", "property": "plasma frequency and Fermi velocity", "method": {"name": "r²SCAN+rVV10", "program": "The DFT code and BoltzTraP2 26.3.1", "known_error": "In our tests on 28 metals, its plasma frequencies missed the measured ones by 13% in the median and were mostly too high, most of all in the magnets Fe and FeSn, at 1.7 and 2.6 times the measured."}, "notes": ["BoltzTraP2 interpolated the bands from 864 irreducible k-points. The sums over the Fermi surface are at 300 K, without spin–orbit coupling. The plasma frequency is Drude's, unscreened. All electrons are taken to have one mean free path λ, which isn't calculated. Correlations that make electrons heavier are left out."], "structure": {"cell": {"a": 4.099, "b": 5.783, "c": 4.133}, "sites": [["Au", "1a", 0, 0, 0], ["Ge", "1d", 0.5, 0.5, 0.4767], ["Te", "1b", 0, 0.5, 0.0135], ["Te", "1c", 0.5, 0, 0.5019]], "relaxed_in": "r²SCAN+rVV10", "starting_structure": "a calculated one from the Alexandria database"}, "values": {"plasma_frequency_eV": 6.1, "rms_fermi_velocity_1e5_m_per_s": 10.4, "resistivity_times_mean_free_path_1e-16_ohm_m2": 14.2, "lowest_plasma_frequency_eV": 5.78, "highest_plasma_frequency_eV": 6.62, "resistivity_times_mean_free_path_along_best_axis_1e-16_ohm_m2": 12.1, "resistivity_times_mean_free_path_along_worst_axis_1e-16_ohm_m2": 15.7}, "ground_state": {"method": "r²SCAN+rVV10", "program": "dft", "energy_above_hull_meV_per_atom": 61, "magnetic_order": "none"}, "notes_on_the_results": {"notes": ["The plasma frequency is 6.62 eV along b, 5.87 along a and 5.78 along c, with a root mean square of 6.10. On their own k-mesh, these sums have 0.32 states per eV and atom at the Fermi level.", "The resistivity times λ is 12.1 × 10⁻¹⁶ Ω m² along b, 15.3 along a and 15.7 along c, with a harmonic mean of 14.2."]}, "run_times": {"this_property": ["r²SCAN+rVV10 single point with band energies (4 atoms, 480 k-points, bands at 140 k-points): 16 s on 4 vCPUs (AMD EPYC).", "r²SCAN+rVV10 single point with band energies, 4 runs (4 atoms, 480 k-points): from 8 s (bands at 324 k-points) to 13 s (bands at 864 k-points) on 16 vCPUs (AMD EPYC), summing to 43 s.", "BoltzTraP2, band interpolation and Boltzmann transport, 3 runs (4 atoms, 4 bands): from 8 s (140 irreducible k-points) to 10 s (324 irreducible k-points) on 4 vCPUs (AMD EPYC), summing to 27 s.", "Together these used 14 vCPU-minutes."]}}